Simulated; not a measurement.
{"formula": "ZrSe2", "space_group": "P6_3mc", "property": "band gap", "method": {"name": "HSE06, without phonons or spin–orbit coupling, but for the values that name the coupling", "program": "dft", "known_error": "In our tests on 150 semiconductors to which it gave 1 to 4 eV, HSE06 missed the measured gap by 0.3 eV on average, and was up to about 1 eV too narrow in ionic ones."}, "notes": ["The change that spin–orbit coupling makes to the gap is from HSE06 made self-consistent with it.", "In our tests on 16 gaps under 4 eV, HSE06 with the coupling was 0.2 eV narrower than measured on average, and it can be 1 eV narrower in an ionic crystal."], "values": {"band_gap_eV": 1.1, "gap_type": "indirect", "valence_top_at": "Γ", "conduction_bottom_at": "M", "least_direct_gap_eV": 1.83, "least_direct_gap_at": "Γ", "band_gap_with_spin_orbit_eV": 0.92, "least_direct_gap_with_spin_orbit_eV": 1.63}, "measured": ["Measured on ZrSe2 (P-3m1): band gap 1.2 eV.", "Measured on ZrSe2 (P-3m1): band gap 1.18 eV.", "Measured on ZrSe2 (1T, P-3m1): band gap 1.1 eV.", "Measured on ZrSe2 (P-3m1): smallest direct gap 1.61 eV."], "structure": {"cell": {"a": 3.791, "c": 12.539}, "sites": [["Zr", "2b", "1/3", "2/3", 0], ["Se", "2a", 0, 0, 0.1252], ["Se", "2b", "1/3", "2/3", 0.3752]], "relaxed_in": "r²SCAN+rVV10", "starting_structure": "a calculated one from the Open Quantum Materials Database"}, "ground_state": {"method": "r²SCAN+rVV10", "program": "dft", "energy_above_hull_meV_per_atom": 6, "band_gap_eV": 0.75, "magnetic_order": "none"}, "notes_on_the_results": {"notes": ["The remaining notes are on the crystal's structure and ground state.", "The crystal's relaxation began in space group Cmc2_1 with 6 atoms in the primitive cell, and ended within 0.03 Å of the higher symmetry of space group P6_3mc.", "The crystal lies 6 meV per atom above another structure of this formula, one from the Materials Project in space group P-3m1."]}, "run_times": {"this_property": ["HSE06 single point (6 atoms, 96 k-points): 13 s on 16 vCPUs (AMD EPYC).", "r²SCAN+SOC single point with band energies (6 atoms, 96 k-points, with a search for the band edges over many further k-points): 19 s on 16 vCPUs (AMD EPYC).", "HSE06+SOC single point (6 atoms, 96 k-points): 88 s on 16 vCPUs (AMD EPYC).", "r²SCAN single point, 2 runs (6 atoms): 10 s (72 k-points) and 14 s (300 k-points) on 4 vCPUs.", "r²SCAN single point with band energies, 2 runs (6 atoms, 144 k-points): 11 s (bands at 13 k-points) and 24 s (bands at 154 k-points) on 4 vCPUs.", "Together these used 36 vCPU-minutes."]}}